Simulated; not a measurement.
{"formula": "YHf2Rh2", "space_group": "I4/mmm", "property": "relaxed structure and formation energy", "method": {"name": "r²SCAN", "program": "dft", "known_error": "On alloys and other crystals with few anions or none in our tests, it missed measured formation enthalpies by 0.05 eV per atom and volumes by 1.5% on average. Its competing phases and elements may have used any of our builds. Put on one zero, their energies agreed within 0.13 meV per atom in nine of ten, but about one magnetic run in fifty ended in another state."}, "notes": ["A learned potential took the relaxation's first steps, and DFT finished it. No distortion of lower symmetry was looked for, except any that an order of spins or orbitals brings, so the crystal may be unstable against one.", "The values with spin–orbit coupling rest on a further run, with no atom moved. All the others leave it out.", "The hull is built from a list of measured and predicted phases of these elements, in the same method. Most of those were relaxed by a learned potential and then loosely by DFT, which in a few left the potential's cell as it was.", "In our tests the cohesive energies of 22 transition metals missed by 0.4 eV per atom on average, and a compound carries its elements' errors in proportion.", "The states at the Fermi level are averaged over about 0.1 eV.", "The formation energy is relative to hcp Y (ferromagnetic in r²SCAN, unlike the real metal; the moments lower that metal by about 40 meV per Y atom), hcp Hf and fcc Rh.", "Our list of phases has no other structure of this formula, so none was compared."], "values": {"formation_energy_eV_per_atom": -0.698, "energy_above_hull_meV_per_atom": 84, "cohesive_energy_eV_per_atom": 6.24, "band_gap_eV": 0.0, "states_at_fermi_level_per_eV_per_atom": 0.91, "unenhanced_sommerfeld_coefficient_mJ_per_K2_per_mol_of_atoms": 2.15, "density_g_per_cm3": 10.1, "volume_Å3_per_atom": 21.43, "magnetic_order": "none", "formation_energy_with_spin_orbit_eV_per_atom": -0.703, "band_gap_with_spin_orbit_eV": 0.0, "states_at_fermi_level_with_spin_orbit_per_eV_per_atom": 0.93, "dimensions_of_bonding": 3, "is_polar": false, "nearest_neighbours_Å": {"Rh–Rh": 2.55, "Hf–Rh": 2.65, "Y–Rh": 3.39}, "neighbours": {"Y": "8 Rh at 3.39 Å and 8 Hf at 3.50 Å", "Hf": "4 Rh at 2.65 Å, 4 Hf at 3.15 Å and 4 Y at 3.50 Å [distorted cuboctahedron]", "Rh": "1 Rh at 2.55 Å, 4 Hf at 2.65 Å and 4 Y at 3.39 Å"}, "lowest_mixture_of_other_formulas": [{"formula": "YHfRh", "space_group": "Pnma", "share_of_atoms": 0.6, "formation_energy_eV_per_atom": -0.674, "structure_is_by_analogy": true}, {"formula": "HfRh", "space_group": "Cmcm", "share_of_atoms": 0.4, "formation_energy_eV_per_atom": -0.946, "structure_is_by_analogy": true}], "energy_above_that_mixture_meV_per_atom": 84}, "structure": {"cell": {"a": 4.45, "c": 10.823}, "sites": [["Y", "2a", 0, 0, 0], ["Hf", "4d", 0, 0.5, 0.25], ["Rh", "4e", 0, 0, 0.3823]], "relaxed_in": "r²SCAN", "before_relaxation": {"source": "a calculated one from the Alexandria database", "space_group": "I4/mmm", "cell": {"a": 4.455, "c": 10.941}, "sites": [["Y", "2a", 0, 0, 0], ["Hf", "4d", 0, 0.5, 0.25], ["Rh", "4e", 0, 0, 0.3816]]}}, "notes_on_the_results": {"notes": ["No lower state came from starting with parallel or opposed spins."]}, "run_times": {"relaxation_and_ground_state": ["The learned potential PET-MAD, first guess at the structure, which DFT may not use (5 atoms): 10 s on 4 vCPUs (AMD EPYC).", "r²SCAN single point, 13 runs: from 8 s (5 atoms, 288 k-points, light settings) to 48 s (10 atoms, 144 k-points, spin-polarised, light settings) on 4 vCPUs (Intel Xeon), summing to 3.8 min.", "r²SCAN single point (10 atoms, 144 k-points, spin-polarised, light settings): 7 s on 16 vCPUs (AMD EPYC).", "r²SCAN relaxation (5 atoms, 400 k-points, 5 steps): 16 s on 4 vCPUs (Intel Xeon).", "r²SCAN single point with band energies (5 atoms, 400 k-points, bands at 184 k-points): 24 s on 4 vCPUs (Intel Xeon).", "r²SCAN single point with density of states (5 atoms, 243 k-points, 1,944-point k-mesh for the density of states): 16 s on 4 vCPUs (Intel Xeon).", "r²SCAN+SOC single point with density of states (5 atoms, 243 k-points, 1,944-point k-mesh for the density of states): 15 s on 16 vCPUs (Intel Xeon).", "Together these used 25 vCPU-minutes."]}}